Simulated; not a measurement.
{"reaction": "BCl2(OSiMe3) → BCl2 + OSiMe3", "what": "Loss of OSiMe3 from dichloro(trimethylsiloxy)borane as a radical, in the gas", "ligands": {"OSiMe3": "trimethylsiloxo"}, "about": "Each species is calculated as one uncharged molecule in vacuum, in its lowest form found, whatever its form in a real solid, liquid or vapour. Molecules are chosen to fill series, and some have never been made.", "series": ["Loss of OSiMe3 from MCl2(OSiMe3) as a radical, in the gas", "Loss of X from BCl2X as a radical, in the gas", "Loss of OSiMe3 from B(OSiMe3)Z2 as a radical, in the gas"], "method": {"program": "The DFT code, in Gaussian basis sets, with all electrons and scalar relativity (X2C).", "structures": "Shapes, conformers and spins were searched with the learned potential OrbMol-v2. The lowest few of each spin were then relaxed in PBE0-D3(BJ), which also gave the harmonic vibrations. That used x2c-TZVPPall on C and H, and the energies' basis on other atoms.", "energies": "Single points on those structures, each with a search for lower electronic states, in x2c-TZVPPall (quadruple zeta from K on) with added diffuse functions, and with no counterpoise correction. Open shells are unrestricted, and so is a singlet where that lowers it. Each species has the spin that is lowest in ωB97M-V, which is the main method. ωB97M(2) is a double hybrid.", "CCSD(T)": "On restricted Hartree–Fock orbitals, in x2c-TZVPPall, plus MP2's change on going to x2c-QZVPPall with added diffuse functions. Hf to Hg instead have cc-pwCVTZ-PP and cc-pwCVQZ-PP, with core potentials. The valence is correlated, with any shells just under it, and the rest is frozen. It isn't extrapolated to a complete basis.", "thermal_terms": "An ideal gas at 1 bar, of rigid rotors with PBE0-D3(BJ)'s unscaled harmonic vibrations. The entropy of modes under about 100 cm⁻¹ is damped by Grimme's formula. Only one conformer counts, so entropies and free energies of floppy molecules are rough. All the methods share these terms, and the spin–orbit shift.", "charges_and_bond_orders": "Intrinsic charges and spin populations come from the DFT code's own form of intrinsic atomic orbitals, and bond orders are Wiberg–Mayer indices in similar orbitals.", "spin_orbit_coupling": "Only degenerate radicals' first-order lowering is counted, from their PBE0 orbitals, or for a free atom from the DFT code's built-in PBE atom."}, "check_against_measurements": "This reaction counts as unchecked, as the check had too few cases like it. On 36 measured main-group bond enthalpies (nearly all to H, halogens or alkyls, and none of them to Ga or In), ωB97M-V is off by a mean of 10 kJ/mol (3.1%), and passes the marks that were set beforehand.", "check_of_the_search": "Of 139 random reactions that were searched again, with 2.5 times the effort and other random starts, 0 of 263 species and 2 of 32 saddles came out over 4 kJ/mol lower. The largest fall in a barrier was 41 kJ/mol (13%). The reaction enthalpies moved by a mean of 0.1 kJ/mol (0.04%). That leaves out 1 whose repeat hadn't ended.", "products_less_reactants": {"enthalpy_at_298_K_kJ_per_mol": {"ωB97M-V": 636.6, "PBE0-D3(BJ)": 610.2, "r²SCAN-D4": 594.6, "ωB97M(2)": 635.4, "CCSD(T)": 632.8}, "agreement": "The 5 values agree on its sign. They span 42 kJ/mol, or 7% of ωB97M-V's.", "its_parts_kJ_per_mol": {"ωB97M-V electronic energy": 649.7, "spin–orbit shift": -0.7, "PBE0-D3(BJ) zero-point energy": -14.9, "heating to 298 K": 2.5}, "PBE0-D3(BJ)_entropy_at_298_K_J_per_mol_K": 188, "ωB97M-V_Gibbs_energy_at_1_bar_kJ_per_mol": {"298 K": 581, "500 K": 540, "700 K": 500}, "D3(BJ)_dispersion's_part_of_PBE0's_value_kJ_per_mol": 12.1}, "the_broken_bond_in_PBE0-D3(BJ)": {"ligand": "OSiMe3", "distances_Å": {"B–O": 1.321}, "bond_order": 1.23, "relaxed_force_constant_N_per_m": 721, "ligand's_intrinsic_charge_e": -0.12, "ligand's_Bader_charge_e": -0.77, "electronic_energy_to_part_the_unrelaxed_fragments_kJ_per_mol": 633, "their_relaxation_afterwards_kJ_per_mol": {"the rest": -8, "the ligand": -2}}, "ceilings_on_the_rate": {"method": "A rough ceiling, as no path was searched: the equilibrium constant, times the rate at which the two products would rejoin if every collision of hard spheres 5 Å across did so, and at most kT/h. A barrier to rejoining, a change of spin or the need to line up makes the real rate lower, perhaps by powers of ten. It's the forward rate alone, in the high-pressure limit, so a small molecule at a reactor's pressure can be far slower, and a surface far faster. The rates aren't checked against measurements, and an error of 10 kJ/mol changes one 8-fold at 300 °C. The methods share their entropies, whose error can be tenfold too, and isn't in the spread.", "200 °C": {"log10_of_the_rate_per_s": {"ωB97M-V": -50.5, "PBE0-D3(BJ)": -47.6, "r²SCAN-D4": -45.9, "ωB97M(2)": -50.4, "CCSD(T)": -50.1}, "spread_across_methods_in_powers_of_ten": 4.6, "in_ωB97M-V": {"set_by": "the products' parting", "ΔH_kJ_per_mol": 636, "log10_of_the_prefactor_of_exp(−ΔH/RT)_per_s": 19.7}}, "300 °C": {"log10_of_the_rate_per_s": {"ωB97M-V": -38.2, "PBE0-D3(BJ)": -35.8, "r²SCAN-D4": -34.4, "ωB97M(2)": -38.1, "CCSD(T)": -37.9}, "spread_across_methods_in_powers_of_ten": 3.8, "in_ωB97M-V": {"set_by": "the products' parting", "ΔH_kJ_per_mol": 635, "log10_of_the_prefactor_of_exp(−ΔH/RT)_per_s": 19.6}}, "400 °C": {"log10_of_the_rate_per_s": {"ωB97M-V": -29.6, "PBE0-D3(BJ)": -27.5, "r²SCAN-D4": -26.3, "ωB97M(2)": -29.5, "CCSD(T)": -29.3}, "spread_across_methods_in_powers_of_ten": 3.3, "in_ωB97M-V": {"set_by": "the products' parting", "ΔH_kJ_per_mol": 634, "log10_of_the_prefactor_of_exp(−ΔH/RT)_per_s": 19.6}}}, "species": [{"species": "BCl2(OSiMe3)", "name": "dichloro(trimethylsiloxy)borane", "formula": "C3H9BCl2OSi", "spin": "singlet", "starts_relaxed": {"by the learned potential": 32, "by DFT, until clearly higher": 1}, "in_PBE0-D3(BJ)": {"bonds_to_the_centre": [{"ligand": "Cl", "count": 1, "distances_Å": {"B–Cl": 1.759}, "bond_order": 1.14, "relaxed_force_constant_N_per_m": 334, "ligand's_intrinsic_charge_e": -0.11}, {"ligand": "Cl", "count": 1, "distances_Å": {"B–Cl": 1.772}, "bond_order": 1.11, "relaxed_force_constant_N_per_m": 309, "ligand's_intrinsic_charge_e": -0.13}, {"ligand": "OSiMe3", "count": 1, "distances_Å": {"B–O": 1.321}, "bond_order": 1.23, "relaxed_force_constant_N_per_m": 721, "ligand's_intrinsic_charge_e": -0.12}], "angles_degrees": {"Cl–B–Cl": [117], "Cl–B–O": [120, 122]}, "centre's_charge_e": {"intrinsic": 0.35, "Bader": 2.19}, "dipole_moment_D": 2.93, "highest_filled_level_eV": -8.58, "orbital_gap_eV": 8.21, "zero_point_energy_kJ_per_mol": 322.2, "entropy_at_298_K_J_per_mol_K": 450, "strongest_harmonic_infrared_bands_[cm⁻¹,km/mol]": [[868, 155], [887, 265], [933, 459], [1280, 122], [1429, 781]], "atoms_Å": "B 0.000 0.000 0.000; Cl -0.955 1.418 0.413; Cl 1.267 0.198 -1.223; C 0.137 -3.397 -1.167; Si 0.365 -2.730 0.554; C 2.155 -2.678 1.054; C -0.666 -3.655 1.791; O -0.237 -1.156 0.592; H 0.467 -4.438 -1.218; H -0.914 -3.365 -1.463; H 0.715 -2.823 -1.893; H 2.272 -2.229 2.042; H 2.747 -2.099 0.343; H 2.568 -3.689 1.094; H -0.567 -3.218 2.787; H -0.357 -4.702 1.849; H -1.722 -3.630 1.515"}}, {"species": "BCl2", "name": "boron dichloride", "formula": "BCl2", "spin": "doublet", "⟨S²⟩_in_ωB97M-V": 0.752, "starts_relaxed": {"by the learned potential": 8, "by DFT, until clearly higher": 3}, "in_PBE0-D3(BJ)": {"bonds_to_the_centre": [{"ligand": "Cl", "count": 2, "distances_Å": {"B–Cl": 1.719}, "bond_order": 1.35, "relaxed_force_constant_N_per_m": 373, "ligand's_intrinsic_charge_e": -0.01}], "angles_degrees": {"Cl–B–Cl": [125]}, "centre's_charge_e": {"intrinsic": 0.02, "Bader": 1.42}, "centre's_intrinsic_spin_population": 0.88, "dipole_moment_D": 0.28, "highest_filled_level_eV": -6.45, "orbital_gap_eV": 4.4, "zero_point_energy_kJ_per_mol": 11.9, "entropy_at_298_K_J_per_mol_K": 270, "strongest_harmonic_infrared_bands_[cm⁻¹,km/mol]": [[282, 1], [703, 19], [1008, 388]], "atoms_Å": "B 0.000 0.000 0.000; Cl -1.614 -0.338 0.486; Cl 0.955 -0.980 -1.041"}}, {"species": "OSiMe3", "name": "trimethylsiloxyl radical", "formula": "C3H9OSi", "smiles": "C[Si](C)(C)[O]", "spin": "doublet", "⟨S²⟩_in_ωB97M-V": 0.754}], "run_times": ["search over shapes, conformers and spins, with the learned potential OrbMol-v2, 3 runs (3 to 17 atoms): 9 to 98 s each on 4 vCPUs (AMD EPYC, Intel Xeon).", "PBE0-D3(BJ) relaxations and vibrations, in the DFT code (17 atoms): 170 s on 8 vCPUs (AMD EPYC).", "single points in four functionals, with PBE0's charges and bond orders, in the DFT code (17 atoms): 110 s on 8 vCPUs (AMD EPYC).", "PBE0-D3(BJ) relaxations and vibrations, in the DFT code, 2 runs (3 to 14 atoms): 58 to 65 s each on 4 vCPUs (AMD EPYC, Intel Xeon).", "single points in four functionals, with PBE0's charges and bond orders, in the DFT code, 2 runs (3 to 14 atoms): 13 to 90 s each on 4 vCPUs (AMD EPYC).", "CCSD(T) in a triple-zeta basis, and MP2 in a quadruple-zeta one, in the DFT code, 2 runs (14 to 17 atoms): 172 to 290 s each on 16 vCPUs (AMD EPYC).", "CCSD(T) in a triple-zeta basis, and MP2 in a quadruple-zeta one, in the DFT code (3 atoms): 8 s on 4 vCPUs (AMD EPYC).", "PBE0-D3(BJ) single points of the two unrelaxed fragments, in the DFT code (14 atoms): 16 s on 4 vCPUs (AMD EPYC)."]}